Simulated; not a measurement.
{"material": "Pd(001) on BeAl₂O₄(100) (olivine structure)", "family": "metal films on oxides and halides", "design": {"metal": "Pd(001)", "substrate": "BeAl2O4(100)"}, "interface": "Pd(001) on BeAl₂O₄(100) (olivine structure)", "metal_structure": "fcc", "model": "A clean film on a clean face, at 0 K. It is strained to a common cell with at least six of its atoms to a layer, and never to a smaller one or a multiple of that, even where the two lattices match, so it usually meets the face at many different sites. The work of adhesion is the work to part them, or twice the metal's surface energy if that is less. The contact angle follows from it by the Young–Dupré equation.", "method": "r²SCAN+rVV10 with PAW at 450 eV, in the DFT code. The learned potential PET-MAD searched for the face's reconstruction and the film's placing, and DFT relaxed the lowest that it found, with the ceramic's lower half held and the film's outer layers rigid. There is no dipole correction. Each material's crystal and surface energy, and an insulator's band edges, were calculated once beforehand, and aren't among this design's timed runs.", "check_against_measurements": {"summary": "The work of adhesion was compared with published wetting, mostly read at second hand (Harding 1970, Ogino 1973, Li 1992, Gladkikh 2015, and others). Nearly all is of liquid drops, whose works were divided by 0.78, the median ratio of the liquids' measured tensions to the calculated surface energies. On 46 pairs, changes were 0.73 J/m² off, against 0.84 for predicting none, but changes of substrate alone were no better than predicting none, and Fe, Co and Ni on silica came out about 1 J/m² too low. So the least change is supported only for a change of metal. A single contact angle, fitted to all pairs, does better, at 0.60. Pairs that reacted in the laboratory were left out, though some are allowed here, such as Ti on MgO. The angle was not scored, and the height and the barrier are unchecked. Three pairs that were found later, on Y₂O₃ and BaTiO₃, were missed by 0.4 to 0.6 J/m², and leave those figures nearly as they are. Only 16 of the listed crystals were compared, so the rest are unchecked, as are films of Sb, Bi and compounds.", "properties": {"work of adhesion": {"bar": "missed, with an error in a change of 0.73 J/m² where at most 0.45 was allowed, and 73% of signs right where 80% were needed", "least_change_taken_as_resolved": "0.8 J/m²"}}, "failed": {"a work of adhesion's change between two substrates": "an error in a change of 0.68 J/m², against a bar of 0.45 and 0.60 for predicting no change"}}, "work_of_adhesion_J_per_m2": 1.75, "work_to_part_J_per_m2": 1.75, "work_to_part_before_sides_relax_J_per_m2": 2.25, "work_to_part_by_PET_MAD_J_per_m2": 1.29, "given_back_as_sides_relax_J_per_m2": {"film": 0.05, "ceramic": 0.44}, "contact_angle_degrees": 99, "metal_surface_energy_J_per_m2": 2.1, "ceramic_surface_energy_mean_of_both_faces_J_per_m2": 2.44, "first_layer_above_highest_ceramic_atom_angstrom": 1.83, "first_layer_to_nearest_ceramic_atom": {"Pd–Al": {"least_angstrom": 2.46, "mean_angstrom": 2.67, "film_atoms": 10, "film_atoms_near_the_least": 8, "near_means_within_angstrom": 0.35}, "Pd–O": {"least_angstrom": 2.2, "mean_angstrom": 2.55, "film_atoms": 10, "film_atoms_near_the_least": 6, "near_means_within_angstrom": 0.35}, "Pd–Be": {"least_angstrom": 3.16, "mean_angstrom": 3.36, "film_atoms": 10, "film_atoms_near_the_least": 7, "near_means_within_angstrom": 0.35}}, "in_the_top_angstrom_of_a_cell_of_the_bare_face": "4 O, 1 Al and 1 Be", "area_angstrom2": 72.4, "film_principal_strains": [-0.0072, -0.0373], "angle_as_laid_between_film_shortest_in_plane_bond_and_face_shortest_repeat_degrees": 0.0, "k_mesh": [5, 2, 1], "electron_barrier_with_HSE06_edges_eV": 5.7, "ceramic_HSE06_gap_on_its_mesh_eV": 8.39, "barrier_range_over_the_middle_atoms_eV": 0.52, "barrier_definition": "The bulk's HSE06 conduction edge, lined up on the electrostatic potential at the slab's middle atoms, less the slab's r²SCAN+rVV10 Fermi level. The range is the span of those atoms' line-ups. That span is between single sites of a thin, relaxed slab, and isn't the mean's error. In 173 test designs the innermost atoms alone moved the mean by at most about 0.25 eV.", "bulk_HSE06_and_r2SCAN_edges_seconds_on_16_CPUs": 66, "crystals": ["BeAl₂O₄ is indexed in Pnma, with a = 9.386 Å, b = 5.464 Å, c = 4.415 Å, as DFT relaxed it. It started from the Crystallography Open Database's entry 9005861, which PET-MAD relaxed first."], "structure_relaxed_by_PET_MAD": {"cell_angstrom": [[-5.464, 0.0, 0.0], [0.0, -13.246, 0.0], [0.0, 0.0, 27.094]], "elements": ["Al", "Al", "Al", "O", "O", "O", "O", "O", "O", "Be", "Be", "Be", "O", "O", "O", "O", "O", "O", "Al", "Al", "Al", "Al", "Al", "Al", "O", "O", "O", "O", "O", "O", "Be", "Be", "Be", "O", "O", "O", "O", "O", "O", "Al", "Al", "Al", "Al", "Al", "Al", "O", "O", "O", "O", "O", "O", "Be", "Be", "Be", "O", "O", "O", "O", "O", "O", "Al", "Al", "Al", "Al", "Al", "Al", "O", "O", "O", "O", "O", "O", "Be", "Be", "Be", "O", "O", "O", "O", "O", "O", "Al", "Al", "Al", "Pd", "Pd", "Pd", "Pd", "Pd", "Pd", "Pd", "Pd", "Pd", "Pd", "Pd", "Pd", "Pd", "Pd", "Pd", "Pd", "Pd", "Pd", "Pd", "Pd", "Pd", "Pd", "Pd", "Pd", "Pd", "Pd", "Pd", "Pd", "Pd", "Pd", "Pd", "Pd", "Pd", "Pd", "Pd", "Pd", "Pd", "Pd", "Pd", "Pd"], "positions_angstrom": [[-4.1, -4.686, 5.519], [-4.1, -0.27, 5.519], [-4.1, -9.101, 5.519], [-0.084, -5.501, 5.5], [-0.084, -1.085, 5.5], [-0.084, -9.916, 5.5], [-2.651, -5.5, 5.5], [-2.651, -1.085, 5.5], [-2.651, -9.916, 5.5], [-1.367, -4.747, 6.069], [-1.367, -0.331, 6.069], [-1.367, -9.162, 6.069], [-1.367, -7.661, 6.333], [-1.367, -3.246, 6.333], [-1.367, -12.077, 6.333], [-4.099, -7.681, 6.449], [-4.099, -3.266, 6.449], [-4.099, -12.097, 6.449], [-0.07, -6.652, 7.04], [-0.07, -2.237, 7.04], [-0.07, -11.068, 7.04], [-2.664, -6.652, 7.04], [-2.664, -2.237, 7.04], [-2.664, -11.068, 7.04], [-1.367, -5.509, 7.7], [-1.367, -1.093, 7.7], [-1.367, -9.924, 7.7], [-4.099, -5.653, 7.851], [-4.099, -1.238, 7.851], [-4.099, -10.069, 7.851], [-4.099, -8.529, 8.078], [-4.099, -4.114, 8.078], [-4.099, -12.945, 8.078], [-5.369, -7.742, 8.639], [-5.369, -3.327, 8.639], [-5.369, -12.158, 8.639], [-2.829, -7.742, 8.64], [-2.829, -3.327, 8.64], [-2.829, -12.158, 8.64], [-1.366, -8.807, 9.202], [-1.366, -4.392, 9.202], [-1.366, -13.223, 9.202], [-4.097, -6.596, 9.65], [-4.093, -2.171, 9.656], [-4.098, -11.012, 9.672], [-0.088, -5.537, 10.185], [-0.083, -1.115, 10.214], [-0.09, -9.957, 10.219], [-2.64, -5.536, 10.184], [-2.636, -1.116, 10.213], [-2.643, -9.958, 10.216], [-1.364, -6.323, 10.809], [-1.359, -1.904, 10.83], [-1.366, -10.742, 10.853], [-1.371, -7.877, 10.937], [-1.359, -3.456, 10.922], [-1.36, -12.3, 10.963], [-4.103, -7.696, 11.151], [-4.091, -3.26, 11.156], [-4.091, -12.105, 11.194], [-5.429, -8.831, 11.8], [-5.413, -4.422, 11.754], [-5.417, -0.019, 11.81], [-2.779, -8.835, 11.793], [-2.771, -4.422, 11.756], [-2.762, -0.017, 11.814], [-1.362, -5.479, 12.329], [-1.356, -1.103, 12.396], [-1.371, -9.902, 12.387], [-4.095, -5.4, 12.493], [-4.089, -1.002, 12.569], [-4.102, -9.806, 12.568], [-4.116, -6.906, 12.694], [-4.08, -2.528, 12.743], [-4.092, -11.322, 12.746], [-5.432, -7.615, 13.303], [-5.396, -3.295, 13.328], [-5.422, -12.05, 13.342], [-2.799, -7.617, 13.309], [-2.755, -3.295, 13.318], [-2.759, -12.051, 13.345], [-1.389, -6.645, 13.596], [-1.348, -2.319, 13.66], [-1.357, -11.041, 13.72], [-5.156, -17.632, 15.367], [-5.55, -15.002, 15.716], [-5.326, -12.408, 15.511], [-5.494, -9.733, 15.588], [-5.606, -20.31, 15.625], [-7.907, -17.733, 15.386], [-8.293, -15.067, 15.685], [-8.102, -12.468, 15.522], [-8.218, -9.788, 15.593], [-8.394, -20.389, 15.562], [-6.88, -18.998, 17.552], [-6.843, -16.382, 17.621], [-6.882, -13.69, 17.632], [-6.832, -11.06, 17.591], [-6.896, -8.416, 17.629], [-4.136, -18.979, 17.553], [-4.112, -16.372, 17.645], [-4.138, -13.674, 17.651], [-4.105, -11.048, 17.614], [-4.155, -8.401, 17.662], [-5.501, -17.673, 19.648], [-5.501, -15.024, 19.648], [-5.501, -12.375, 19.648], [-5.501, -9.725, 19.648], [-5.501, -20.322, 19.648], [-8.233, -17.673, 19.648], [-8.233, -15.024, 19.648], [-8.233, -12.375, 19.648], [-8.233, -9.725, 19.648], [-8.233, -20.322, 19.648], [-6.867, -18.998, 21.594], [-6.867, -16.349, 21.594], [-6.867, -13.699, 21.594], [-6.867, -11.05, 21.594], [-6.867, -8.401, 21.594], [-4.135, -18.998, 21.594], [-4.135, -16.349, 21.594], [-4.135, -13.699, 21.594], [-4.135, -11.05, 21.594], [-4.135, -8.401, 21.594]]}, "structure_relaxed_by_DFT": {"cell_angstrom": [[-5.464, 0.0, 0.0], [0.0, -13.246, 0.0], [0.0, 0.0, 27.094]], "elements": ["Al", "Al", "Al", "O", "O", "O", "O", "O", "O", "Be", "Be", "Be", "O", "O", "O", "O", "O", "O", "Al", "Al", "Al", "Al", "Al", "Al", "O", "O", "O", "O", "O", "O", "Be", "Be", "Be", "O", "O", "O", "O", "O", "O", "Al", "Al", "Al", "Al", "Al", "Al", "O", "O", "O", "O", "O", "O", "Be", "Be", "Be", "O", "O", "O", "O", "O", "O", "Al", "Al", "Al", "Al", "Al", "Al", "O", "O", "O", "O", "O", "O", "Be", "Be", "Be", "O", "O", "O", "O", "O", "O", "Al", "Al", "Al", "Pd", "Pd", "Pd", "Pd", "Pd", "Pd", "Pd", "Pd", "Pd", "Pd", "Pd", "Pd", "Pd", "Pd", "Pd", "Pd", "Pd", "Pd", "Pd", "Pd", "Pd", "Pd", "Pd", "Pd", "Pd", "Pd", "Pd", "Pd", "Pd", "Pd", "Pd", "Pd", "Pd", "Pd", "Pd", "Pd", "Pd", "Pd", "Pd", "Pd"], "positions_angstrom": [[-4.1, -4.686, 5.519], [-4.1, -0.27, 5.519], [-4.1, -9.101, 5.519], [-0.084, -5.501, 5.5], [-0.084, -1.085, 5.5], [-0.084, -9.916, 5.5], [-2.651, -5.5, 5.5], [-2.651, -1.085, 5.5], [-2.651, -9.916, 5.5], [-1.367, -4.747, 6.069], [-1.367, -0.331, 6.069], [-1.367, -9.162, 6.069], [-1.367, -7.661, 6.333], [-1.367, -3.246, 6.333], [-1.367, -12.077, 6.333], [-4.099, -7.681, 6.449], [-4.099, -3.266, 6.449], [-4.099, -12.097, 6.449], [-0.07, -6.652, 7.04], [-0.07, -2.237, 7.04], [-0.07, -11.068, 7.04], [-2.664, -6.652, 7.04], [-2.664, -2.237, 7.04], [-2.664, -11.068, 7.04], [-1.367, -5.509, 7.7], [-1.367, -1.093, 7.7], [-1.367, -9.924, 7.7], [-4.099, -5.653, 7.851], [-4.099, -1.238, 7.851], [-4.099, -10.069, 7.851], [-4.099, -8.529, 8.078], [-4.099, -4.114, 8.078], [-4.099, -12.945, 8.078], [-5.369, -7.742, 8.639], [-5.369, -3.327, 8.639], [-5.369, -12.158, 8.639], [-2.829, -7.742, 8.64], [-2.829, -3.327, 8.64], [-2.829, -12.158, 8.64], [-1.366, -8.807, 9.202], [-1.366, -4.392, 9.202], [-1.366, -13.223, 9.202], [-4.101, -6.596, 9.633], [-4.101, -2.172, 9.638], [-4.101, -11.013, 9.648], [-0.092, -5.539, 10.194], [-0.09, -1.12, 10.215], [-0.09, -9.959, 10.22], [-2.649, -5.539, 10.194], [-2.65, -1.12, 10.215], [-2.649, -9.959, 10.22], [-1.371, -6.327, 10.801], [-1.37, -1.908, 10.818], [-1.37, -10.747, 10.834], [-1.37, -7.876, 10.939], [-1.37, -3.458, 10.926], [-1.37, -12.301, 10.954], [-4.102, -7.695, 11.156], [-4.103, -3.263, 11.16], [-4.103, -12.107, 11.185], [-5.428, -8.839, 11.789], [-5.424, -4.426, 11.752], [-5.43, -0.023, 11.8], [-2.778, -8.84, 11.787], [-2.783, -4.426, 11.752], [-2.776, -0.023, 11.799], [-1.372, -5.476, 12.332], [-1.371, -1.101, 12.381], [-1.371, -9.899, 12.376], [-4.104, -5.4, 12.502], [-4.104, -1.002, 12.562], [-4.102, -9.81, 12.565], [-4.105, -6.91, 12.683], [-4.104, -2.528, 12.725], [-4.105, -11.333, 12.713], [-5.424, -7.619, 13.295], [-5.429, -3.29, 13.314], [-5.442, -12.056, 13.315], [-2.787, -7.617, 13.299], [-2.782, -3.289, 13.316], [-2.769, -12.056, 13.315], [-1.372, -6.648, 13.588], [-1.373, -2.31, 13.639], [-1.374, -11.045, 13.688], [-5.444, -17.699, 15.351], [-5.466, -15.028, 15.665], [-5.479, -12.431, 15.493], [-5.47, -9.762, 15.536], [-5.464, -20.375, 15.57], [-8.186, -17.69, 15.371], [-8.2, -15.018, 15.66], [-8.264, -12.421, 15.49], [-8.191, -9.757, 15.532], [-8.261, -20.368, 15.553], [-6.843, -18.988, 17.479], [-6.834, -16.388, 17.56], [-6.842, -13.684, 17.57], [-6.842, -11.059, 17.543], [-6.845, -8.41, 17.573], [-4.111, -18.994, 17.509], [-4.101, -16.394, 17.561], [-4.109, -13.68, 17.592], [-4.109, -11.059, 17.55], [-4.11, -8.418, 17.59], [-5.477, -17.678, 19.561], [-5.477, -15.029, 19.561], [-5.477, -12.379, 19.561], [-5.477, -9.73, 19.561], [-5.477, -20.327, 19.561], [-8.209, -17.678, 19.561], [-8.209, -15.029, 19.561], [-8.209, -12.379, 19.561], [-8.209, -9.73, 19.561], [-8.209, -20.327, 19.561], [-6.843, -19.002, 21.507], [-6.843, -16.353, 21.507], [-6.843, -13.704, 21.507], [-6.843, -11.055, 21.507], [-6.843, -8.405, 21.507], [-4.111, -19.002, 21.507], [-4.111, -16.353, 21.507], [-4.111, -13.704, 21.507], [-4.111, -11.055, 21.507], [-4.111, -8.405, 21.507]]}, "notes_on_the_results": {"warnings": ["The ceramic's top, from which the height is taken, is at its highest Al, and 0.35 Å above the bare face's. Of the atoms in its outer 1 Å, 3 of 3 Al have risen by 0.27 to 0.37 Å. The rest have kept their heights within 0.1 Å."]}, "run_times": ["search of a film's placings with PET-MAD (124 atoms): 89 s on 16 vCPUs (AMD EPYC).", "r²SCAN+rVV10 relaxation of a slab, 5 runs (40 to 124 atoms): 55 to 414 s each on 16 vCPUs (AMD EPYC).", "r²SCAN+rVV10 levels of a slab (124 atoms): 87 s on 16 vCPUs (AMD EPYC)."]}